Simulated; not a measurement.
{"formula": "Cs2HgI4", "space_group": "P2_1/m", "property": "spontaneous polarisation and its reversal", "method": {"name": "the symmetry of the structure as r²SCAN+rVV10 relaxed it, within 0.03 Å", "program": "dft", "known_error": "A shallow polar well can be lost in this method, as that of SbSI, a real ferroelectric, was in our tests."}, "notes": ["The values leave out spin–orbit coupling.", "The remaining notes are on the crystal's structure and ground state.", "A measured crystal that otherwise matches it is reported with a distortion to a lower symmetry, which the calculated one lacks.", "The gap of a halide in r²SCAN+rVV10 is typically 25 to 35% too narrow, by our tests.", "With spin–orbit coupling a gap in r²SCAN+rVV10 is usually too narrow, so it needn't be nearer the real one than the gap without."], "caution": "The crystal's structure or ground state is in some doubt; see the notes after the results.", "values": {"spontaneous_polarisation_μC_per_cm2": 0}, "structure": {"cell": {"a": 7.736, "b": 8.291, "c": 10.994, "beta": 110.5}, "sites": [["Cs", "2e", 0.1578, 0.25, 0.4643], ["Cs", "2e", 0.7075, 0.25, 0.9084], ["Hg", "2e", 0.5906, 0.25, 0.2779], ["I", "2e", 0.2143, 0.25, 0.1364], ["I", "2e", 0.6907, 0.25, 0.5531], ["I", "4f", 0.235, 0.0169, 0.7863]], "relaxed_in": "r²SCAN+rVV10", "starting_structure": "a measured one from the Crystallography Open Database"}, "ground_state": {"method": "r²SCAN+rVV10", "program": "dft", "energy_above_hull_meV_per_atom": 0, "magnetic_order": "none"}, "notes_on_the_results": {"notes": ["The polar starting structure relaxes into one that isn't polar, and so has nothing to reverse.", "The remaining notes are on the crystal's structure and ground state.", "Its volume ends 7% smaller than in the measured structure from which it began, which is beyond the usual error.", "The crystal's relaxation began in space group P2_1 with 14 atoms in the primitive cell, and ended within 0.03 Å of the higher symmetry of space group P2_1/m."]}}